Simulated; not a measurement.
{"formula": "HfNiPb", "space_group": "F-43m", "property": "refractive index and optical absorption", "method": {"name": "r²SCAN with spin–orbit coupling, by independent particles, with the shift that would give HSE06's gap without the coupling, and without excitons, local fields or phonons", "program": "dft", "known_error": "In our tests it missed 15 measured gaps of compounds of Tl, Pb or Bi by 0.4 eV on average, mostly too low, and eight refractive indices were 4% too high."}, "notes": ["Each transition is smeared by 0.1 eV, which limits how well an onset is placed.", "The onsets share the error of HSE06's gap. In our tests on eight compounds of Cr, Fe, Co or Ni without moments, HSE06's gap was always wider than the measured one, by 0.5 to 2.3 eV, about as much as it lay above plain r²SCAN's.", "The remaining notes are on the crystal's structure and ground state.", "Without spin–orbit coupling, the gap in r²SCAN of a compound of Pb, Bi or Po can be far wider than the real one, as it is in PbTe and Bi₂Te₃."], "caution": "Some of these results are doubtful; see the notes after them.", "values": {"refractive_index_at_long_wavelengths": 4.51, "electronic_permittivity": 20.3, "refractive_index_at_589_nm": 4.87, "abbe_number": null, "onset_of_direct_absorption_at_1_per_μm_eV": 1.08, "onset_above_band_gap_eV": 0.82, "onset_of_direct_absorption_at_10_per_μm_eV": 1.34, "direct_absorption_at_589_nm_per_μm": 45, "efficiency_of_an_ideal_solar_cell_0.5_μm_thick_by_direct_absorption_percent": 1.8}, "structure": {"cell": {"a": 6.162}, "sites": [["Hf", "4a", 0, 0, 0], ["Ni", "4c", 0.25, 0.25, 0.25], ["Pb", "4b", 0.5, 0.5, 0.5]], "relaxed_in": "r²SCAN", "starting_structure": "a calculated one from the Alexandria database"}, "ground_state": {"method": "r²SCAN", "program": "dft", "energy_above_hull_meV_per_atom": 0, "magnetic_order": "none"}, "notes_on_the_results": {"notes": ["Every transition is moved up by 0.07 eV, which without the coupling would make the least direct gap 1.52 eV, as in HSE06. The coupling narrows r²SCAN's least direct gap by 0.45 eV, to 1.01 eV, which the shift makes 1.08 eV. It narrows r²SCAN's band gap by 0.03 eV, and the same change turns the 0.29 eV in HSE06 into 0.26 eV.", "Up to 8 eV, the mean ε₂, smoothed by 0.1 eV, has a peak of 25 at 3.4 eV.", "Light of 589 nm lies above the direct gap, so the index there is the real part of a complex one, which we haven't tested and which can change fast with the wavelength. The index doesn't rise from 656 nm to 486, where it is 5.08 and 4.38, so it has no Abbe number.", "Sunlight (AM1.5G) offers 69.0 mA/cm² above the band gap of 0.26 eV, of which a film 500 nm thick on a mirror, with no reflection at its front, absorbs 44.0 by direct transitions. With only the radiative loss of a perfect absorber with that gap, a film's efficiency would be 1.8%. With so indirect a gap a real film also absorbs with a phonon's help, as silicon does, and could be far more efficient.", "Without the coupling, by the same functional and shift, absorption would reach 1 per μm at 1.52 eV, which is 1.23 eV above its band gap of 0.29 eV; at 589 nm the absorption would be 50 per μm and the index 4.74; a film's efficiency would be 1.4%."]}, "run_times": {"this_property": ["r²SCAN single point (3 atoms, 6×6×6 k-mesh): 3 s on 4 vCPUs (Intel Xeon).", "HSE06 single point (3 atoms, 6×6×6 k-mesh): 9 s on 16 vCPUs (Intel Xeon).", "r²SCAN+SOC single point with band energies (3 atoms, 6×6×6 k-mesh, with a search for the band edges over many further k-points): 5 s on 4 vCPUs (Intel Xeon).", "r²SCAN+SOC single point with independent-particle optics (3 atoms, 432 k-points, 54,000-point k-mesh for the optics, 104 bands): 3.4 min on 16 vCPUs (Intel Xeon).", "r²SCAN single point with independent-particle optics (3 atoms, 432 k-points, 54,000-point k-mesh for the optics, 52 bands): 53 s on 16 vCPUs (Intel Xeon).", "r²SCAN single point with independent-particle optics (3 atoms, 8×8×8 k-mesh, 52 bands, k·p interpolation between the k-points): 17 s on 4 vCPUs (Intel Xeon).", "Together these used 73 vCPU-minutes."]}}